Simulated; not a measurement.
{"formula": "Rb2BiMoO4(PO4)", "space_group": "Ibca", "property": "phonon spectrum", "method": {"name": "harmonic phonons by finite displacements in r²SCAN", "program": "The DFT code for the forces and phonopy 4.13 for the interpolation, with our own scripts for the force constants and sums", "known_error": "In our tests of r²SCAN on insulators without moments, the highest optical frequency at Γ, without any longitudinal shift, was typically 1.3% from the measured one (91 crystals) and the entropy at 298 K 1.2% (62), with nine in ten within about 6 and 4%, but one soft polar mode was 30% too low."}, "notes": ["The force constants are from frozen waves at 5 distinct wavevectors, on a superlattice that is at least 14 Å across.", "The LO–TO splitting is from Born charges and ε∞ found by perturbation theory with r²SCAN.", "The sums over the modes are given whether or not the crystal survives to each temperature, and leave out anharmonicity and thermal expansion.", "An instability between the calculated wavevectors could be missed, as could a weak one to a uniform strain.", "The Debye temperature is that of a Debye spectrum with the same mean frequency, and can lie far from the usual one, which rests on the sound waves.", "The dispersion's lines are in the reciprocal axes of the conventional cell, and run from Γ up to the wave that doubles the primitive cell. A point with * is interpolated, which is least sure for the lowest branches, and can make a real mode imaginary. At ζ = 0 the longitudinal modes have their shift for that direction. Only the lowest and the highest modes are listed, and … stands for the rest.", "Wavevectors q are in the reciprocal axes of the conventional cell.", "The vibrations are calculated without spin–orbit coupling, which can shift them with such heavy atoms.", "The remaining notes are on the crystal's structure and ground state.", "With spin–orbit coupling a gap in r²SCAN is usually too narrow, so it needn't be nearer the real one than the gap without."], "caution": "The crystal's structure or ground state is in some doubt; see the notes after the results.", "structure": {"cell": {"a": 7.096, "b": 12.512, "c": 20.505}, "sites": [["Rb", "16f", 0.0352, 0.0829, 0.1572], ["Bi", "8d", 0.25, 0.3313, 0], ["Mo", "8e", 0, 0.25, 0.3371], ["P", "8d", 0.25, 0.0728, 0], ["O", "16f", 0.0604, 0.1397, 0.7885], ["O", "16f", 0.0814, 0.15, 0.0101], ["O", "16f", 0.2012, 0.2175, 0.3859], ["O", "16f", 0.224, 0.0008, 0.5594]], "relaxed_in": "r²SCAN", "starting_structure": "a calculated one from the Materials Project"}, "values": {"has_imaginary_modes": false, "highest_frequency_cm-1": 1120, "optical_frequencies_at_gamma_cm-1": [34, 34, 47, 48, 48, 50, 52, 54, 55, 56, 59, 59, 61, 63, 63, 64, 64, 67, 67, 69, 70, 72, 72, 74, 77, 77, 78, 79, 80, 80, 83, 84, 89, 89, 93, 94, 96, 100, 102, 102, 102, 110, 110, 110, 112, 117, 122, 123, 123, 126, 127, 128, 131, 136, 143, 143, 147, 147, 149, 149, 151, 151, 153, 153, 155, 157, 161, 163, 164, 175, 182, 195, 201, 208, 209, 211, 235, 239, 250, 261, 272, 310, 311, 313, 314, 318, 321, 321, 322, 322, 326, 328, 332, 333, 334, 336, 336, 338, 343, 348, 350, 358, 367, 374, 379, 444, 451, 474, 498, 515, 519, 530, 531, 541, 545, 558, 563, 582, 587, 613, 616, 751, 752, 797, 802, 807, 812, 830, 852, 852, 861, 861, 896, 910, 910, 912, 912, 927, 935, 939, 942, 946, 946, 948, 950, 1024, 1024, 1039, 1043, 1046, 1046, 1047, 1117], "frequencies_at_zone_boundary_cm-1": {"q = (0, 0, 1)": [14, 16, 30, 41, 42, 44, 45, 46, 46, 48, 58, 58, 59, 61, 61, 62, 62, 62, 65, 66, 67, 68, 73, 73, 74, 75, 76, 77, 77, 80, 80, 82, 85, 85, 86, 88, 89, 90, 92, 93, 98, 98, 98, 99, 106, 110, 110, 111, 112, 114, 120, 121, 123, 127, 133, 137, 141, 141, 143, 146, 146, 148, 149, 149, 153, 153, 158, 160, 161, 163, 164, 172, 180, 186, 196, 202, 208, 210, 216, 235, 239, 250, 265, 272, 310, 311, 313, 316, 318, 321, 324, 324, 328, 330, 330, 330, 331, 331, 334, 335, 340, 341, 348, 359, 359, 362, 373, 378, 446, 450, 474, 498, 515, 520, 530, 530, 541, 551, 558, 563, 582, 587, 616, 616, 751, 752, 803, 806, 806, 830, 842, 851, 861, 861, 864, 901, 910, 912, 912, 916, 927, 935, 939, 942, 946, 946, 948, 950, 1024, 1024, 1041, 1043, 1043, 1047, 1060, 1120], "q = (0, 1/2, 1/2)": [29, 29, 31, 31, 47, 47, 48, 48, 51, 51, 54, 54, 58, 58, 61, 61, 64, 64, 67, 67, 69, 69, 70, 70, 72, 72, 75, 75, 77, 77, 82, 82, 84, 84, 88, 88, 90, 90, 93, 93, 100, 100, 102, 102, 107, 107, 109, 109, 115, 115, 122, 122, 129, 129, 135, 135, 137, 137, 142, 142, 145, 145, 148, 148, 153, 153, 154, 154, 165, 165, 179, 179, 184, 184, 204, 204, 222, 222, 222, 222, 253, 253, 264, 264, 310, 310, 314, 314, 320, 320, 322, 322, 327, 327, 332, 332, 334, 334, 336, 336, 338, 338, 352, 352, 362, 362, 376, 376, 458, 458, 472, 472, 517, 517, 530, 530, 545, 545, 561, 561, 602, 602, 608, 608, 751, 751, 804, 804, 813, 813, 838, 838, 857, 857, 890, 890, 911, 911, 912, 912, 930, 930, 943, 943, 943, 943, 950, 950, 1024, 1024, 1039, 1039, 1049, 1049, 1104, 1104], "q = (1/2, 1/2, 0)": [38, 38, 43, 43, 48, 48, 50, 50, 52, 52, 52, 52, 58, 58, 60, 60, 66, 66, 66, 66, 69, 69, 71, 71, 74, 74, 77, 77, 80, 80, 83, 83, 83, 83, 85, 85, 92, 92, 100, 100, 104, 104, 106, 106, 112, 112, 117, 117, 120, 120, 123, 123, 136, 136, 137, 137, 140, 140, 144, 144, 149, 149, 150, 150, 162, 162, 163, 163, 170, 170, 172, 172, 203, 203, 204, 204, 226, 226, 228, 228, 271, 271, 273, 273, 313, 313, 313, 313, 318, 318, 322, 322, 326, 326, 327, 327, 330, 330, 332, 332, 351, 351, 355, 355, 362, 362, 363, 363, 460, 460, 460, 460, 529, 529, 529, 529, 550, 550, 551, 551, 601, 601, 601, 601, 775, 775, 788, 788, 821, 821, 829, 829, 870, 870, 870, 870, 911, 911, 911, 911, 938, 938, 938, 938, 985, 985, 986, 986, 1033, 1033, 1034, 1034, 1053, 1053, 1054, 1054], "q = (1/2, 0, 1/2)": [39, 39, 42, 42, 46, 46, 50, 50, 52, 52, 56, 56, 58, 58, 61, 61, 62, 62, 64, 64, 70, 70, 71, 71, 75, 75, 76, 76, 79, 79, 82, 82, 83, 83, 86, 86, 95, 95, 98, 98, 101, 101, 107, 107, 113, 113, 118, 118, 121, 121, 126, 126, 130, 130, 132, 132, 138, 138, 145, 145, 146, 146, 157, 157, 163, 163, 169, 169, 172, 172, 178, 178, 184, 184, 209, 209, 217, 217, 239, 239, 269, 269, 275, 275, 313, 313, 314, 314, 318, 318, 322, 322, 326, 326, 327, 327, 329, 329, 332, 332, 352, 352, 354, 354, 360, 360, 365, 365, 439, 439, 485, 485, 529, 529, 530, 530, 550, 550, 551, 551, 585, 585, 613, 613, 777, 777, 785, 785, 824, 824, 833, 833, 856, 856, 878, 878, 910, 910, 912, 912, 938, 938, 939, 939, 978, 978, 1002, 1002, 1031, 1031, 1034, 1034, 1035, 1035, 1065, 1065]}, "dispersion_cm-1": {"(ζ, 0, 0)": {"ζ = 0": [0, 0, 0, 34, 36, 47, 48, 48, 50, 53, 54, 55, 56, 59, 59, 61, 63, 63, "…", 1043, 1046, 1046, 1047, 1117], "ζ = 1/2*": [37, 39, 43, 43, 46, 48, 48, 49, 51, 55, 56, 56, 58, 59, 60, "…", 1034, 1035, 1035, 1065, 1065], "ζ = 1": [14, 16, 30, 41, 42, 44, 45, 46, 46, 48, 58, 58, 59, 61, 61, "…", 1043, 1043, 1047, 1060, 1120]}, "(0, ζ, 0)": {"ζ = 0": [0, 0, 0, 34, 34, 47, 48, 48, 50, 52, 54, 55, 56, 59, 59, 61, 63, 63, "…", 1046, 1046, 1047, 1099, 1117], "ζ = 1/2*": [21, 27, 33, 38, 46, 47, 47, 49, 51, 52, 53, 55, 59, 61, 61, "…", 1043, 1045, 1052, 1097, 1112], "ζ = 1": [14, 16, 30, 41, 42, 44, 45, 46, 46, 48, 58, 58, 59, 61, 61, "…", 1043, 1043, 1047, 1060, 1120]}, "(0, 0, ζ)": {"ζ = 0": [0, 0, 0, 34, 34, 47, 48, 48, 50, 52, 54, 55, 56, 59, 59, 61, 63, 63, "…", 1043, 1046, 1047, 1060, 1117], "ζ = 1/2*": [10, 10, 32, 32, 40, 42, 44, 45, 47, 50, 58, 59, 59, 59, 61, "…", 1043, 1045, 1047, 1060, 1118], "ζ = 1": [14, 16, 30, 41, 42, 44, 45, 46, 46, 48, 58, 58, 59, 61, 61, "…", 1043, 1043, 1047, 1060, 1120]}}, "density_of_states": {"bin_width_cm-1": 100, "percent_of_modes": [26, 21, 7, 15, 3, 6, 1, 2, 5, 8, 5, 0]}, "mean_frequency_cm-1": 358, "mean_frequency_by_element_cm-1": {"Rb": 77, "Bi": 98, "Mo": 284, "P": 627, "O": 437}, "debye_temperature_of_the_mean_frequency_K": 688, "widest_gap_cm-1": 135, "branch_groups": [{"branches": 84, "range_cm-1": [0, 276], "kinetic_energy_percent": {"O": 44, "Rb": 29, "Bi": 14}}, {"branches": 24, "range_cm-1": [310, 379], "kinetic_energy_percent": {"O": 92}}, {"branches": 4, "range_cm-1": [439, 499], "kinetic_energy_percent": {"O": 98}}, {"branches": 4, "range_cm-1": [515, 531], "kinetic_energy_percent": {"O": 78, "P": 22}}, {"branches": 4, "range_cm-1": [541, 563], "kinetic_energy_percent": {"O": 78, "P": 22}}, {"branches": 4, "range_cm-1": [582, 616], "kinetic_energy_percent": {"O": 73, "P": 26}}, {"branches": 12, "range_cm-1": [751, 901], "kinetic_energy_percent": {"O": 79, "Mo": 20}}, {"branches": 4, "range_cm-1": [910, 916], "kinetic_energy_percent": {"O": 97}}, {"branches": 8, "range_cm-1": [927, 1013], "kinetic_energy_percent": {"O": 79, "P": 21}}, {"branches": 8, "range_cm-1": [1024, 1120], "kinetic_energy_percent": {"O": 57, "P": 43}}], "zero_point_energy_meV_per_atom": 66.7, "vibrational_free_energy_meV_per_atom": {"50 K": 66, "100 K": 62, "200 K": 46, "298 K": 23, "600 K": -86, "1000 K": -284}, "vibrational_entropy_J_per_K_mol_atoms": {"50 K": 4.1, "100 K": 10.3, "200 K": 19.8, "298 K": 26.8, "600 K": 41.4, "1000 K": 53.4}, "isochoric_heat_capacity_J_per_K_mol_atoms": {"50 K": 6.6, "100 K": 11.3, "200 K": 16.1, "298 K": 18.8, "600 K": 22.6, "1000 K": 24.0}, "isochoric_specific_heat_at_298_K_J_per_g_K": 0.386, "mean_on_site_force_constant_N_per_m": {"Rb": 35, "Bi": 168, "Mo": 966, "P": 970, "O": 271}, "rms_displacement_along_one_axis_at_298_K_Å": {"Rb": 0.148, "Bi": 0.093, "Mo": 0.112, "P": 0.091, "O": 0.138}, "rms_displacement_along_one_axis_at_0_K_Å": {"Rb": 0.054, "Bi": 0.033, "Mo": 0.041, "P": 0.043, "O": 0.068}, "rms_displacement_by_axis_at_298_K_Å": {"Rb": {"a": 0.143, "b": 0.17, "c": 0.127}, "Bi": {"a": 0.087, "b": 0.084, "c": 0.105}, "Mo": {"a": 0.122, "b": 0.116, "c": 0.097}, "P": {"a": 0.078, "b": 0.074, "c": 0.115}, "O": {"a": 0.138, "b": 0.135, "c": 0.141}}}, "ground_state": {"method": "r²SCAN", "program": "dft", "energy_above_hull_meV_per_atom": 0, "magnetic_order": "none"}, "notes_on_the_results": {"notes": ["The optical frequencies at Γ are without the shift of the longitudinal modes, which takes none above the highest.", "The zone's boundary is listed only where a wave doubles the cell. The softest mode there has 40% of its kinetic energy on Bi, 25% on Rb, 19% on O and 10% on Mo, and moves the atoms mostly along a.", "The remaining notes are on the crystal's structure and ground state.", "The ground state's band edges weren't searched for again with spin–orbit coupling, so its gap with that may be too wide.", "Without spin–orbit coupling, a wide gap in r²SCAN of an oxide of Bi is typically within about 10% of the measured edge of absorption."]}, "run_times": {"this_property": ["r²SCAN single point, 181 runs: from 25 s (52 atoms, 24 k-points) to 4.5 min (104 atoms, 12 k-points) on 16 vCPUs, summing to 6.1 h.", "r²SCAN DFPT permittivity and Born charges with their ground state (52 atoms, 16 k-points, further k-points of its own for the field's response): 1.7 min on 16 vCPUs (Intel Xeon).", "phonopy, phonon spectrum and thermal properties from given force constants (52 atoms): 60 s on 4 vCPUs (Intel Xeon).", "phonopy, phonon density of states from given force constants (52 atoms): 18 s on 4 vCPUs (Intel Xeon).", "phonopy, phonon dispersion from given force constants (52 atoms): 3 s on 4 vCPUs (Intel Xeon).", "Together these used 98 vCPU-hours."]}}